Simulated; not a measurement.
{"formula": "Y3Al5O12", "space_group": "Ia-3d", "property": "the elastic constants, and the bulk, shear and Young's moduli, in HSE06", "method": {"name": "small strains in HSE06, starting from the crystal as relaxed in HSE06", "program": "dft", "run_in": "HSE06", "as_run": ["The DFT code strained the relaxed crystal in HSE06. Its stresses are corrected for a coarse k-mesh by runs of r²SCAN."], "in_general": "The crystal is relaxed in HSE06, with D3 dispersion if its ground state is in HSE06+D3 or has layers, chains or molecules, and strained slightly along each independent direction, in its magnetic order. Each cell's atoms are relaxed on a coarse k-mesh, and r²SCAN's change of stress on a fine one corrects for that, except in magnetic, correlated or nearly gapless insulators. The moduli are Hill's means at 0 K. The DFT code relaxes the crystal and each strained cell's atoms, and gives the stresses. Our own scripts combine them and fit the constants."}, "notes": ["The DFT code strained the relaxed crystal in HSE06. Its stresses are corrected for a coarse k-mesh by runs of r²SCAN."], "structure": {"cell": {"a": 11.995}, "sites": [["Y", "24c", 0.125, 0, 0.25], ["Al", "16a", 0, 0, 0], ["Al", "24d", 0.375, 0, 0.25], ["O", "96h", 0.0304, 0.0503, 0.6491]], "relaxed_in": "HSE06", "starting_structure": "a measured one from the Crystallography Open Database"}, "values": {"bulk_modulus_in_HSE06_in_GPa": 186, "shear_modulus_in_HSE06_in_GPa": 113, "Young's_modulus_in_HSE06_in_GPa": 282}, "notes_on_the_results": {"notes": ["Elastic constants in GPa (atoms relaxed under strains of about 1%): C₁₁ = 333, C₁₂ = 112, C₄₄ = 115.", "A polycrystal, by Hill's mean: bulk modulus 186 GPa, shear modulus 113 GPa, Young's modulus 282 GPa, Poisson's ratio 0.25.", "Held at HSE06's lattice and not its own, and with its atoms relaxed, r²SCAN gives a bulk modulus of 190 GPa and a shear modulus of 114 GPa."]}, "run_times": {"this_calculation": ["r²SCAN relaxation in a fixed cell for the elastic constants, 3 runs (80 atoms, 3×3×3 k-mesh): from 34 s (3 steps) to 81 s (5 steps) on 16 vCPUs (Intel Xeon), summing to 3.2 min.", "HSE06 relaxation in a fixed cell for the elastic constants, 2 runs (80 atoms, 2 k-points, 3 steps): 27 to 28 s each on 16 vCPUs (Intel Xeon).", "r²SCAN single point for the elastic constants, 2 runs (80 atoms, 2 k-points): 21 to 23 s each on 4 vCPUs (Intel Xeon).", "r²SCAN single point for the elastic constants, 2 runs (80 atoms, 3×3×3 k-mesh): 13 to 17 s each on 16 vCPUs.", "Together these used 76 vCPU-minutes."]}}